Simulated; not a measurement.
{"formula": "Pd14CuIn", "space_group": "Amm2", "property": "plasma frequency and Fermi velocity", "method": {"name": "r²SCAN", "program": "The DFT code and BoltzTraP2 26.3.1", "known_error": "In our tests on 28 metals, its plasma frequencies missed the measured ones by 13% in the median and were mostly too high, most of all in the magnets Fe and FeSn, at 1.7 and 2.6 times the measured."}, "notes": ["BoltzTraP2 interpolated the bands from 7168 irreducible k-points. The sums over the Fermi surface are at 300 K, without spin–orbit coupling. The plasma frequency is Drude's, unscreened. All electrons are taken to have one mean free path λ, which isn't calculated. Correlations that make electrons heavier are left out.", "These are the figures of the magnetic order that is given, and can change much with that order."], "caution": "The crystal's structure or ground state is in some doubt; see the notes after the results.", "structure": {"cell": {"a": 9.075, "b": 5.555, "c": 9.54}, "sites": [["Pd", "2a", 0, 0, 0], ["Pd", "2a", 0, 0, 0.5004], ["Pd", "4c", 0.2484, 0, 0.1676], ["Pd", "4c", 0.2526, 0, 0.669], ["Pd", "4d", 0, 0.249, 0.7505], ["Pd", "4e", 0.5, 0.25, 0.0874], ["Pd", "8f", 0.2534, 0.2474, 0.9173], ["Cu", "2b", 0.5, 0, 0.8362], ["In", "2b", 0.5, 0, 0.3362]], "relaxed_in": "r²SCAN", "starting_structure": "a calculated one from the Alexandria database"}, "values": {"plasma_frequency_eV": 4.19, "rms_fermi_velocity_1e5_m_per_s": 3.08, "resistivity_times_mean_free_path_1e-16_ohm_m2": 10.7, "lowest_plasma_frequency_eV": 3.31, "highest_plasma_frequency_eV": 4.77, "resistivity_times_mean_free_path_along_best_axis_1e-16_ohm_m2": 8.31, "resistivity_times_mean_free_path_along_worst_axis_1e-16_ohm_m2": 15.9, "spin_polarisation_of_current_percent": 13}, "ground_state": {"method": "r²SCAN", "program": "dft", "energy_above_hull_meV_per_atom": 31, "magnetic_order": "ferromagnetic", "kind_of_order_is_decided_in_this_method": false}, "notes_on_the_results": {"notes": ["The plasma frequency is 4.77 eV along b, 4.35 along c and 3.31 along a, with a root mean square of 4.19.", "The resistivity times λ is 8.31 × 10⁻¹⁶ Ω m² along b, 10.3 along c and 15.9 along a, with a harmonic mean of 10.7.", "The mean plasma frequency is 3.14 eV for the majority spin and 2.77 eV for the minority spin, which add in squares. In these sums the two spins have 0.19 and 0.87 states per eV and atom, with root-mean-square velocities of 5.52 and 2.25 × 10⁵ m/s. With one relaxation time, the current's spin polarisation is 13%, in favour of the majority spin.", "The remaining notes are on the crystal's structure and ground state.", "The magnetic order is undecided, since the lowest states are too close to rank with confidence. DFT often gives a metal weak moments that the real one lacks, so this one's may not be real."]}, "run_times": {"this_property": ["r²SCAN single point with band energies, 56 runs (16 atoms, 960 k-points, spin-polarised): from 2.2 min (bands at 160 k-points) to 8.2 min (bands at 266 k-points) on 16 vCPUs (Intel Xeon), summing to 4.2 h.", "BoltzTraP2, band interpolation and Boltzmann transport, 5 runs (16 atoms): from 27 s (43 bands, 172 irreducible k-points) to 70 s (44 bands, 2,712 irreducible k-points) on 4 vCPUs (AMD EPYC), summing to 3.2 min.", "BoltzTraP2, band interpolation and Boltzmann transport (16 atoms, 44 bands, 7,168 irreducible k-points): 3.7 min on 32 vCPUs (AMD EPYC).", "Together these used 70 vCPU-hours."]}}